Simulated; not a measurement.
{"series": "SiBrI*, on the clean faces of conductors", "what_changes": "the face", "about": "These values are gathered from the members' own records, and the series may have further members that aren't given here. A pair of members is compared in the methods that have both. The methods disagree on it if two put it in opposite orders, each by more than any stated margin, and it's otherwise too close to tell if one is within that margin. Signs are counted likewise. A percentage is null where the mean size is within the margin. Agreement between methods doesn't show that they're right.", "quantities": [{"quantity": "the energy of HBr(g) + SiH4(g) + HI(g) → SiBrI* + 3 H2(g), in eV", "methods_and_checks": ["Plane-wave PAW DFT. rev-vdW-DF2 made the structures and vibrations, from starts that learned potentials proposed, and r²SCAN+rVV10, optB88-vdW and RPBE are single points on those structures. optB88-vdW is close kin to rev-vdW-DF2, so their agreement shows little, and RPBE has no dispersion, so it binds large fragments too weakly. A star marks what is adsorbed. Each fragment is alone in its cell on a clean face, where a film that grows is crowded and rough. Energies are electronic, with no zero-point energy unless they say so. Against 9 binding energies of H, O and small molecules on Ru, Rh and Ir, derived from measurements, the mean absolute error was 0.33 eV (29% of the mean size) in rev-vdW-DF2, 0.49 (43%) in r²SCAN+rVV10, 0.33 (29%) in optB88-vdW and 0.29 (25%) in RPBE. In rev-vdW-DF2, all of them were too strong. RPBE's error is mostly that of NH₃ and two alkanes, which it binds too weakly or not at all. In rev-vdW-DF2, 7 differences between them of over 0.2 eV (0.61 on average) were 25% off, and 100% had the right sign. So rev-vdW-DF2 missed our pass mark (0.2 eV and 25%, with differences under 50% off and 85% right in sign). Trends between faces are barely tested. No measured case had a halogen, a precursor or a large ligand, or was on Mo or a compound."], "members": [{"member": "C49-TiSi₂(021)", "rev-vdW-DF2": -2.43, "r²SCAN+rVV10": -2.38, "optB88-vdW": -2.37, "RPBE": -1.33}, {"member": "C54-TiSi₂(111)", "note": "In DFT 2 of its 5 starts didn't stay whole, and the lowest of those became SiBr* + I*, so this minimum may be a high and short-lived one, whose energy is no guide to how strongly the face binds it.", "rev-vdW-DF2": -2.28, "r²SCAN+rVV10": -2.23, "optB88-vdW": -2.27, "RPBE": -1.39}, {"member": "C54-TiSi₂(131)", "note": "It is 0.81 eV higher in rev-vdW-DF2 in the lowest pose found with no bond past the usual limit. In DFT 1 of its 6 starts didn't stay whole, and the lowest of those became Br* + I* + Si*, so this minimum may be a high and short-lived one, whose energy is no guide to how strongly the face binds it.", "rev-vdW-DF2": -3.96, "r²SCAN+rVV10": -4.1, "optB88-vdW": -3.93, "RPBE": -2.86}, {"member": "HfSi(210)", "rev-vdW-DF2": -3.21, "r²SCAN+rVV10": -3.11, "optB88-vdW": -3.21, "RPBE": -2.04}, {"member": "Mo₃Si(110)", "note": "In DFT 1 of its 5 starts didn't stay whole, and the lowest of those became SiBr* + I*, so this minimum may be a high and short-lived one, whose energy is no guide to how strongly the face binds it.", "rev-vdW-DF2": -2.86, "r²SCAN+rVV10": -2.85, "optB88-vdW": -2.85, "RPBE": -1.94}, {"member": "Mo₅Si₃(110)", "rev-vdW-DF2": -2.88, "r²SCAN+rVV10": -2.92, "optB88-vdW": -2.92, "RPBE": -1.9}, {"member": "NbSi₂(10-12)", "note": "In DFT 1 of its 5 starts didn't stay whole, and the lowest of those became SiBr* + I*, so this minimum may be a high and short-lived one, whose energy is no guide to how strongly the face binds it.", "rev-vdW-DF2": -2.43, "r²SCAN+rVV10": -2.42, "optB88-vdW": -2.37, "RPBE": -1.47}, {"member": "ScSi(010)", "note": "In DFT 2 of its 4 starts didn't stay whole, and the lowest of those became Br* + I* + Si*, so this minimum may be a high and short-lived one, whose energy is no guide to how strongly the face binds it.", "rev-vdW-DF2": -3.34, "r²SCAN+rVV10": -3.38, "optB88-vdW": -3.43, "RPBE": -2.57}, {"member": "TaSi₂(10-12)", "note": "In DFT 1 of its 5 starts didn't stay whole, and the lowest of those became SiBr* + I*, so this minimum may be a high and short-lived one, whose energy is no guide to how strongly the face binds it.", "rev-vdW-DF2": -2.33, "r²SCAN+rVV10": -2.35, "optB88-vdW": -2.28, "RPBE": -1.38}, {"member": "TiSi(210)", "rev-vdW-DF2": -3.02, "r²SCAN+rVV10": -2.87, "optB88-vdW": -3.0, "RPBE": -1.82}, {"member": "ZrSi₂(021)", "rev-vdW-DF2": -2.62, "r²SCAN+rVV10": -2.71, "optB88-vdW": -2.6, "RPBE": -1.75}, {"member": "hexagonal MoSi₂(10-11)", "note": "It moves an atom of the slab by 0.87 Å, so it doesn't simply lie on the face as that was cut. In DFT 1 of its 5 starts didn't stay whole, and the lowest of those became SiI* + Br*, so this minimum may be a high and short-lived one, whose energy is no guide to how strongly the face binds it.", "rev-vdW-DF2": -2.78, "r²SCAN+rVV10": -2.84, "optB88-vdW": -2.78, "RPBE": -1.7}, {"member": "tetragonal MoSi₂(110)", "note": "In DFT 2 of its 5 starts didn't stay whole, and the lowest of those became SiBr* + I*, so this minimum may be a high and short-lived one, whose energy is no guide to how strongly the face binds it.", "rev-vdW-DF2": -3.41, "r²SCAN+rVV10": -3.29, "optB88-vdW": -3.38, "RPBE": -2.18}, {"member": "tetragonal MoSi₂(112)", "rev-vdW-DF2": -2.47, "r²SCAN+rVV10": -2.55, "optB88-vdW": -2.49, "RPBE": -1.53}, {"member": "tetragonal WSi₂(112)", "rev-vdW-DF2": -2.53, "r²SCAN+rVV10": -2.65, "optB88-vdW": -2.54, "RPBE": -1.58}], "agreement": {"margin": 0.05, "all methods but RPBE": {"on_each_member's_sign": {"agree": 15, "disagree": 0}, "on_each_pair's_order": {"agree": 93, "disagree": 1, "too_close_to_tell": 11}}, "all methods": {"on_each_member's_sign": {"agree": 15, "disagree": 0}, "on_each_pair's_order": {"agree": 91, "disagree": 4, "too_close_to_tell": 10}}, "r²SCAN+rVV10 against rev-vdW-DF2": {"on_each_member's_sign": {"agree": 15, "disagree": 0}, "on_each_pair's_order": {"agree": 94, "disagree": 1, "too_close_to_tell": 10}, "mean_difference": -0.00667, "mean_absolute_difference_as_percent_of_the_mean_size": 2.5, "mean_absolute_difference_in_changes_between_members_as_percent_of_their_mean_size": 19.0}, "optB88-vdW against rev-vdW-DF2": {"on_each_member's_sign": {"agree": 15, "disagree": 0}, "on_each_pair's_order": {"agree": 98, "disagree": 0, "too_close_to_tell": 7}, "mean_difference": 0.00867, "mean_absolute_difference_as_percent_of_the_mean_size": 1.1, "mean_absolute_difference_in_changes_between_members_as_percent_of_their_mean_size": 8.1}, "RPBE against rev-vdW-DF2": {"on_each_member's_sign": {"agree": 15, "disagree": 0}, "on_each_pair's_order": {"agree": 93, "disagree": 4, "too_close_to_tell": 8}, "mean_difference": 1.01, "mean_absolute_difference_as_percent_of_the_mean_size": 35.5, "mean_absolute_difference_in_changes_between_members_as_percent_of_their_mean_size": 28.4}}}]}